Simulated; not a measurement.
{"formula": "Gd2Mo3O12", "space_group": "P-42_1m", "property": "a calculation that gave no result", "of": {"calculation": "quasi-harmonic phonons", "settings": {"functional": "r2SCAN", "axes": true}}, "method": {"name": "quasi-harmonic phonons, for the crystal as relaxed in r²SCAN", "program": "dft"}, "notes": ["The remaining notes are on the crystal's structure and ground state.", "A real form can lie above another if it is made at high pressure or temperature. DFT can also misrank two forms, as r²SCAN puts rutile above anatase, and hcp Co above bcc.", "In a wide-gap oxide of Ti, V, Nb, Ta, Mo or W, the gap in r²SCAN is typically 0 to 15% below the measured edge of absorption, by our tests.", "r²SCAN can choose the wrong magnetic order, or give one to a crystal that really has none."], "caution": "The crystal's structure or ground state is in some doubt; see the notes after the results.", "structure": {"cell": {"a": 7.436, "c": 10.67}, "sites": [["Gd", "4e", 0.1874, 0.6874, 0.2616], ["Mo", "2a", 0, 0, 0], ["Mo", "4e", 0.2075, 0.7075, 0.6445], ["O", "4e", 0.1952, 0.6952, 0.4807], ["O", "4e", 0.3725, 0.8725, 0.6899], ["O", "8f", 0.0021, 0.2255, 0.7038], ["O", "8f", 0.0404, 0.8113, 0.0958]], "relaxed_in": "r²SCAN", "starting_structure": "a calculated one from the Materials Project"}, "ground_state": {"method": "r²SCAN", "program": "dft", "energy_above_hull_meV_per_atom": 10, "magnetic_order": "antiferromagnetic", "kind_of_order_is_decided_in_this_method": false}, "notes_on_the_results": {"notes": ["The expansion isn't settled, since the moments weren't the same in all its runs, which differ slightly in the cell, the atoms or the smearing.", "The remaining notes are on the crystal's structure and ground state.", "The crystal lies 10 meV per atom above another structure of this formula, a measured one (COD 4002087) in space group C2/c.", "The magnetic order is undecided, since the lowest states are too close to rank with confidence."]}, "run_times": {"this_calculation": ["The learned potential PET-OMat, relaxation, and quasi-harmonic phonons in supercells (34-atom unit cell): 3.3 min on 16 vCPUs (AMD EPYC).", "r²SCAN single point, 57 runs (34 atoms, 36 k-points, spin-polarised): 68 s to 4.4 min each on 16 vCPUs, summing to 1.9 h.", "Together these used 32 vCPU-hours."]}}